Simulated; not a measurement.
{"formula": "Mn4(PO4)3", "space_group": "P-1", "property": "relaxed structure and formation energy", "method": {"name": "r²SCAN+U (U = 1.7 eV on Mn)", "program": "dft", "known_error": "On oxides and halides with a U in our tests, it missed measured formation enthalpies by 0.03 eV per atom and volumes by 1% on average. Its competing phases and elements may have used any of our builds. Put on one zero, their energies agreed within 0.13 meV per atom in nine of ten, but about one magnetic run in fifty ended in another state."}, "notes": ["The hull is built from a list of measured and predicted phases of these elements, in the same method. Most of those were relaxed by a learned potential and then loosely by DFT, which in a few left the potential's cell as it was.", "The energies of the metals with a U, and of O₂, F₂ and Cl₂, each have a shift that is fitted to measured formation enthalpies.", "A label such as Mn1 counts that element's sites, in the structure's order.", "The formation energy is relative to Mn's fitted energy, black P (measured enthalpies usually start from red P or else from white P, which lies higher) and O₂'s fitted energy.", "The relaxed crystal is itself among the listed phases, one from the Materials Project.", "Its gap is called direct or indirect in the zone of the magnetic cell, which is twice as large as the crystal's primitive cell and folds its bands.", "In our tests on oxides, the gap in r²SCAN with a U missed measured ones by 0.5 eV on average, and was about as often too wide as too narrow.", "r²SCAN+U can choose the wrong magnetic order, or give one to a crystal that really has none."], "caution": "Some of these results are doubtful; see the notes after them.", "values": {"formation_energy_eV_per_atom": -2.367, "energy_above_hull_meV_per_atom": 36, "band_gap_eV": 0.75, "gap_is_direct": true, "least_direct_gap_eV": 0.75, "density_g_per_cm3": 3.33, "volume_Å3_per_atom": 13.23, "magnetic_order": "antiferromagnetic", "kind_of_order_is_decided_in_this_method": true, "net_moment_μB_per_formula_unit": 0.0, "dimensions_of_bonding": 3, "is_polar": false, "nearest_neighbours_Å": {"P–O": 1.49, "Mn–O": 1.85}, "neighbours": {"Mn1 and Mn2": "5 O at 2.01 to 2.21 Å [distorted MnO₅ trigonal bipyramid]", "Mn3": "6 O (5 at 2.06 to 2.16 and 1 at 2.85 Å) [3 more O at 3.37 to 3.44 Å]", "Mn4": "5 O at 1.85 to 2.04 Å", "P1, P2 and P3": "4 O at 1.49 to 1.60 Å", "O1": "1 P at 1.60 Å and 3 Mn (1 at 1.96, 1 at 2.21 and 1 at 2.85 Å)", "O2, O4, O11 and O12": "1 P at 1.49 to 1.54 Å and 1 Mn at 1.85 to 2.02 Å (P–O–Mn 127 to 162°)", "O3, O5, O6, O7, O8, O9 and O10": "1 P at 1.53 to 1.56 Å and 2 Mn at 2.02 to 2.19 Å"}, "shortest_distances_of_other_pairs_Å": {"Mn–P": 3.07, "Mn–Mn": 3.09}, "lowest_mixture_of_other_formulas": [{"formula": "Mn2P2O7", "space_group": "C2/m", "share_of_atoms": 0.772, "formation_energy_eV_per_atom": -2.459}, {"formula": "Mn7O8(PO4)", "space_group": "I4_1/acd", "share_of_atoms": 0.175, "formation_energy_eV_per_atom": -2.173, "structure_is_by_analogy": true}, {"formula": "MnPO4", "space_group": "P2_1/c", "share_of_atoms": 0.053, "formation_energy_eV_per_atom": -2.34, "structure_is_by_analogy": true}], "energy_above_that_mixture_meV_per_atom": 36}, "structure": {"cell": {"a": 7.646, "b": 8.147, "c": 9.602, "alpha": 109.64, "beta": 113.73, "gamma": 93.24}, "sites": [["Mn", "2i", 0.0301, 0.2991, 0.4531], ["Mn", "2i", 0.2682, 0.4145, 0.9186], ["Mn", "2i", 0.287, 0.0399, 0.9281], ["Mn", "2i", 0.3082, 0.1149, 0.2952], ["P", "2i", 0.0193, 0.757, 0.9418], ["P", "2i", 0.2932, 0.0366, 0.6021], ["P", "2i", 0.4061, 0.642, 0.752], ["O", "2i", 0.0744, 0.214, 0.2275], ["O", "2i", 0.0911, 0.5878, 0.9104], ["O", "2i", 0.1306, 0.241, -0.01], ["O", "2i", 0.1509, 0.8574, 0.5137], ["O", "2i", 0.1892, 0.5559, 0.6257], ["O", "2i", 0.1877, 0.9259, 0.0595], ["O", "2i", 0.2506, 0.1439, 0.4885], ["O", "2i", 0.2734, 0.1514, 0.7584], ["O", "2i", 0.4228, 0.8321, 0.8728], ["O", "2i", 0.4742, 0.5273, 0.8548], ["O", "2i", 0.4675, 0.3371, 0.3323], ["O", "2i", 0.4936, 0.9822, 0.3491]], "relaxed_in": "r²SCAN+U (U = 1.7 eV on Mn)", "before_relaxation": {"source": "a calculated one from the Materials Project", "space_group": "P-1", "cell": {"a": 7.754, "b": 8.209, "c": 9.732, "alpha": 109.97, "beta": 112.96, "gamma": 93.6}, "sites": [["Mn", "2i", 0.0266, 0.298, 0.4565], ["Mn", "2i", 0.2705, 0.4206, 0.9317], ["Mn", "2i", 0.2796, 0.0335, 0.9311], ["Mn", "2i", 0.3155, 0.1173, 0.3047], ["P", "2i", 0.0163, 0.7525, 0.9341], ["P", "2i", 0.2951, 0.048, 0.6128], ["P", "2i", 0.402, 0.6425, 0.751], ["O", "2i", 0.0611, 0.2118, 0.2287], ["O", "2i", 0.0783, 0.5779, 0.9048], ["O", "2i", 0.1408, 0.2444, 0.0038], ["O", "2i", 0.1577, 0.8647, 0.5211], ["O", "2i", 0.1856, 0.5588, 0.6263], ["O", "2i", 0.1858, 0.9182, 0.0586], ["O", "2i", 0.2479, 0.1592, 0.504], ["O", "2i", 0.27, 0.1532, 0.7701], ["O", "2i", 0.4246, 0.8367, 0.8704], ["O", "2i", 0.462, 0.5296, 0.8558], ["O", "2i", 0.4705, 0.3464, 0.3334], ["O", "2i", 0.4948, 0.9638, 0.3444]]}}, "notes_on_the_results": {"notes": ["DFT reaches this structure both by itself and after a learned potential has taken the relaxation's first steps. No distortion of lower symmetry was looked for, except any that an order of spins or orbitals brings, so the crystal may be unstable against one.", "Through its 5 to 6 O, each Mn shares edges with 1 to 2 Mn and 0 to 1 P, and corners with 0 to 3 Mn (Mn–O–Mn 86 to 114°) and 4 to 5 P. Through its 4 O, P1 shares an edge with 1 Mn, and corners with 6 Mn. Through its 4 O, P2 shares corners with 6 Mn. Through its 4 O, P3 shares corners with 7 Mn.", "Another structure of this formula, one from the Materials Project in space group Cc, lies 23 meV per atom below the crystal. That structure has a formation energy of −2.390 eV per atom and 11.8 Å³ per atom, and is listed with 38 atoms in its primitive cell. On its own mesh of k-points, that structure's gap is 0.6 eV in r²SCAN+U (a full calculation may find another magnetic order, and a gap that differs by about 1 eV).", "Occupations of the d shells' natural orbitals, out of 1 for each spin, with U = 1.7 eV on Mn: Mn1, majority 1.00 × 2, 0.99 × 2, 0.98 and minority 0.09, 0.05 × 2, 0.03, 0.02; Mn2, majority 1.00 × 2, 0.99 × 3 and minority 0.08, 0.06, 0.04, 0.03, 0.02; Mn3, majority 1.00 × 3, 0.99, 0.98 and minority 0.10, 0.07, 0.04, 0.03, 0.02; Mn4, majority 0.99 × 4, 0.46 and minority 0.21, 0.10, 0.09, 0.08, 0.07.", "The electrons with a U may settle in several states, and this is the lowest that a search found in this cell."]}, "run_times": {"relaxation_and_ground_state": ["The learned potential PET-OMat, first guess at the structure, which DFT may not use (38 atoms): 13 s on 4 vCPUs (Intel Xeon).", "r²SCAN+U single point, 68 runs (spin-polarised): from 15 s (38 atoms, 3×3×3 k-mesh) to 2.1 min (38 atoms, 96 k-points) on 16 vCPUs, summing to 41 min.", "r²SCAN+U search for the lowest filling of the orbitals, 3 runs (spin-polarised, light settings): from 27 s (76 atoms, 4 k-points) to 61 s (38 atoms, 8 k-points) on 16 vCPUs, summing to 2.2 min.", "r²SCAN+U relaxation, 6 runs (spin-polarised): from 42 s (38 atoms, 36 k-points, 9 steps) to 3.0 min (76 atoms, 24 k-points, 6 steps) on 16 vCPUs, summing to 9.0 min.", "r²SCAN+U single point with band energies, 2 runs (76 atoms, 48 k-points, spin-polarised): 3.0 min (bands at 37 k-points) and 8.2 min (bands at 113 k-points) on 16 vCPUs.", "Together these used 17 vCPU-hours."]}}